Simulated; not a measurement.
{"formula": "Ni2Pt5Si", "space_group": "Pbam", "property": "Bader charges", "method": {"name": "r²SCAN, with Bader's analysis of the density", "program": "our DFT code", "known_error": "In our tests on over 100 crystals, our DFT code's and VASP's mean charges of an element differed by 0.01 e in the median, and by about 0.3 e at most, in perchlorates, where our DFT code's match a calculation with all the electrons."}, "notes": ["Sites are numbered by element in the order of the structure's list, and are given only where an element's atoms differ by 0.05 e or more.", "A Bader charge is not an oxidation state: in a salt it's usually smaller, and in an alloy it also counts how the atoms share the space.", "Our own script averages the atoms' charges, and gives any maximum of the density on a bond between two like atoms of a non-metal or metalloid to those atoms.", "Electrons between the atoms, as in an electride, count as an atom's unless the density has a maximum there.", "The values leave out spin–orbit coupling.", "The remaining notes are on the crystal's structure and ground state.", "r²SCAN can give a metal moments that are too large, or that the real one lacks, and can choose the wrong order."], "values": {"mean_charges_e": {"Ni": 0.52, "Pt": -0.5, "Si": 1.48}, "charges_of_unlike_sites_e": {"Pt1": -0.43, "Pt2": -0.58, "Pt3": -0.46}, "mean_basin_volumes_Å3": {"Ni": 9.7, "Pt": 16.7, "Si": 8.1}}, "structure": {"cell": {"a": 5.385, "b": 10.409, "c": 3.961}, "sites": [["Ni", "4g", 0.1821, 0.1397, 0], ["Pt", "2b", 0, 0, 0.5], ["Pt", "4g", 0.1921, 0.3974, 0], ["Pt", "4h", 0.0698, 0.7333, 0.5], ["Si", "2d", 0, 0.5, 0.5]], "relaxed_in": "r²SCAN", "starting_structure": "a calculated one from the Alexandria database"}, "ground_state": {"method": "r²SCAN", "program": "our DFT code", "energy_above_hull_meV_per_atom": 59, "magnetic_order": "antiferromagnetic"}, "run_times": {"this_property": ["Our DFT code, r²SCAN single point with Bader charges (32 atoms, 240 k-points, spin-polarised): 5.1 min on 16 vCPUs (Intel Xeon)."]}}